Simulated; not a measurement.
{"material": "amorphous GeO₂ on monolayer MoSe₂", "family": "amorphous insulators on monolayer channels", "design": {"channel": "MoSe2", "host": "Ge", "guest": null, "share": 0.4, "nitrogen": 0}, "what": "one periodic stack of amorphous GeO₂ and monolayer MoSe₂, with two interfaces", "formula": "Mo12Ge45H8O94Se24", "method": "A stack is periodic, with one perfect trigonal prismatic sheet of 12 formula units between the two faces of a film of the insulator. The film was melted and quenched alone by the learned potential PET-MAD, with every mass set to 25 u, and four hydrogens on each face, which extra anions balance (two H₂O in an oxide). Restraints kept it within 21 Å, the anions apart, and each hydrogen on an anion near its face. That potential, with D3's dispersion, laid the sheet on the film and set the stack's height. Then r²SCAN+rVV10 relaxed its atoms for up to about eight steps at Γ, and r²SCAN at one other k-point lined up the sheet and the film's middle by the potentials at their atoms. The insulator's edges are medians over 6 cells of the glass alone, which PET-MAD quenched and r²SCAN relaxed. They are from PBE0 with 1/ε∞ of exact exchange, in one snapshot of PET-MAD's zero-point and 300 K vibrations. The sheet is cut from the 2H crystal, as r²SCAN+rVV10 relaxes that. Its edges are the free sheet's in HSE06, each moved as spin–orbit coupling moves r²SCAN's. The code is our DFT code, but for the crystal, the spin–orbit shifts and the glass's ε∞, which are VASP's.", "check_against_measurements": {"summary": "This method failed its check, against 20 barriers for holes by photoemission on MoS₂ and WS₂ of one or more layers. A change of insulator was 1.31 eV off (root mean square), where 0.5 was allowed and predicting no change gives 1.28. The values were 1.0 eV off, and the worst, one each of TiO₂ and ZnO, 2.5 eV. Three changes of channel on silica were 0.95 eV off, against 0.57. Six conduction edges by internal photoemission were from 0.4 eV too low to 1.4 eV too high. These figures are from before hydrogen was tethered to the anions in the melt. The channel's gap, which the barrier for electrons subtracts, is unchecked, as are the density, the permittivity and the bonds.", "properties": {}}, "caveats": ["The barriers rest on the dipoles of the film's faces, which the potential and the assumed amount of hydrogen set, and the standard errors leave that out. The potential feels no long-range field, and nothing keeps a film unpolarised. So a stack's barriers are for the film's middle, between faces whose own can differ by 2 eV. An insulator that is grown on a sheet may meet it quite differently, and its screening of the sheet's gap isn't included.", "A stack has a gap if r²SCAN gives it over 0.3 eV at its one k-point. The others are averaged in, and the mean is unsound if they are the majority.", "By our own rule, a cell is partly crystallised if its cations' strongest Bragg peak is over half a perfect crystal's. Glassy ones have 0.15 to 0.4 of it, and some lie between.", "The hybrid's gaps of these glasses can miss those of real films by about 2 eV either way. Silica's is 9.9 eV against a measured 8.9 (Afanas'ev and Stesmans, 2000).", "The quick quench leaves defects in some films, such as molecules of water, or silicon with under four anions."], "this_stack": {"electron_barrier_ev": 0.328, "hole_barrier_ev": 4.518, "r2scan_gap_at_one_k_point_ev": 1.067}, "mean_of_all_stacks": {"electron_barrier_ev": 0.182, "hole_barrier_ev": 4.664, "percent_with_a_gap": 81.25}, "partly_crystallised": false, "strongest_bragg_peak_of_the_cations": 0.176, "closest_pair_across_without_hydrogen": {"atoms": "Se–O", "angstrom": 2.94}, "hydrogens_on_no_anion": 0, "oxygens_with_two_or_more_hydrogens": 0, "quench_ps": 13.8, "structure_from_learned_potential": {"lattice_angstrom": [[11.46, 0.0, 0.0], [-5.73, 9.924, 0.0], [0.0, 0.0, 28.083]], "sites_fractional": [["Mo", 0.1722, 0.681, 0.0595], ["Se", 0.8367, 0.3482, 0.0008], ["Se", 0.8392, 0.3472, 0.119], ["Mo", 0.3384, 0.0147, 0.0603], ["Se", 0.0043, 0.681, 0.0012], ["Se", 0.0069, 0.6817, 0.1187], ["Mo", 0.1712, 0.1815, 0.0598], ["Se", 0.8392, 0.8478, 0.001], ["Se", 0.8385, 0.8496, 0.1187], ["Mo", 0.338, 0.5146, 0.0591], ["Se", 0.0054, 0.181, 0.0002], ["Se", 0.0044, 0.1824, 0.1179], ["Mo", 0.5057, 0.8485, 0.0597], ["Se", 0.1719, 0.5152, 1.0], ["Se", 0.1708, 0.5134, 0.1174], ["Mo", 0.5049, 0.348, 0.0605], ["Se", 0.1719, 0.0142, 0.0012], ["Se", 0.1714, 0.0156, 0.1192], ["Mo", 0.6724, 0.6819, 0.0602], ["Se", 0.3393, 0.3478, 0.0007], ["Se", 0.337, 0.349, 0.1189], ["Mo", 0.8388, 0.0155, 0.0595], ["Se", 0.5064, 0.6819, 0.0005], ["Se", 0.5041, 0.6808, 0.1177], ["Mo", 0.6722, 0.1814, 0.0602], ["Se", 0.339, 0.8492, 0.0013], ["Se", 0.3385, 0.847, 0.1189], ["Mo", 0.8386, 0.514, 0.0607], ["Se", 0.5053, 0.1818, 0.0016], ["Se", 0.5051, 0.1812, 0.1192], ["Mo", 0.0054, 0.8484, 0.0602], ["Se", 0.673, 0.5149, 0.0026], ["Se", 0.6712, 0.5148, 0.1194], ["Mo", 0.0043, 0.3479, 0.0589], ["Se", 0.6721, 0.0156, 0.0008], ["Se", 0.6724, 0.0144, 0.1188], ["Ge", 0.7557, 0.7288, 0.2499], ["Ge", 0.7504, 0.8115, 0.7012], ["O", 0.9585, 0.6215, 0.6506], ["O", 0.8404, 0.7953, 0.6551], ["O", 0.6574, 0.66, 0.7329], ["O", 0.7836, 0.5685, 0.3955], ["Ge", 0.6923, 0.2347, 0.3884], ["O", 0.3145, 0.5826, 0.3972], ["O", 0.4708, 0.8213, 0.26], ["O", 0.1731, 0.2946, 0.8504], ["Ge", 0.2411, 0.3986, 0.5169], ["O", 0.0415, 0.8563, 0.5852], ["O", 0.4258, 0.8516, 0.5236], ["O", 0.6023, 0.6856, 0.2219], ["O", 0.1179, 0.6573, 0.743], ["O", 0.7996, 0.2095, 0.5312], ["O", 0.9889, 0.3913, 0.6965], ["Ge", 0.0083, 0.4816, 0.7488], ["Ge", 0.2807, 0.8724, 0.8643], ["O", 0.072, 0.2902, 0.5297], ["O", 0.1237, 0.8556, 0.8507], ["O", 0.2813, 0.3649, 0.6647], ["Ge", 0.0495, 0.9637, 0.4642], ["Ge", 0.2936, 0.3158, 0.7223], ["Ge", 0.1215, 0.8115, 0.7356], ["O", 0.1743, 0.0299, 0.5088], ["O", 0.4805, 0.3257, 0.6204], ["Ge", 0.1423, 0.4994, 0.3869], ["O", 0.4354, 0.9782, 0.3274], ["Ge", 0.8385, 0.9891, 0.7954], ["O", 0.9919, 0.4715, 0.5728], ["O", 0.6348, 0.9027, 0.4733], ["O", 0.891, 0.5446, 0.488], ["O", 0.983, 0.1302, 0.3174], ["O", 0.1024, 0.0836, 0.4187], ["O", 0.0715, 0.1528, 0.2231], ["Ge", 0.7512, 0.5317, 0.5176], ["O", 0.706, 0.0153, 0.3036], ["O", 0.4988, 0.9438, 0.7314], ["Ge", 0.6926, 0.2486, 0.4986], ["O", 0.9178, 0.9312, 0.8355], ["O", 0.0907, 0.3303, 0.4027], ["O", 0.0501, 0.5141, 0.2344], ["O", 0.5506, 0.9712, 0.6166], ["Ge", 0.5142, 0.2736, 0.6728], ["O", 0.8473, 0.6731, 0.2149], ["O", 0.2686, 0.5598, 0.5041], ["O", 0.6122, 0.4688, 0.9004], ["O", 0.5345, 0.7986, 0.3579], ["O", 0.3233, 0.2947, 0.3743], ["O", 0.5565, 0.4028, 0.4434], ["O", 0.3414, 0.4178, 0.5666], ["O", 0.8052, 0.5866, 0.577], ["O", 0.5877, 0.0604, 0.4037], ["Ge", 0.7682, 0.9077, 0.4417], ["Ge", 0.266, 0.6941, 0.5299], ["O", 0.5301, 0.5422, 0.3809], ["O", 0.858, 0.9039, 0.2508], ["Ge", 0.5238, 0.9608, 0.4625], ["O", 0.912, 0.1618, 0.8039], ["Ge", 0.3798, 0.984, 0.3865], ["O", 0.3548, 0.0206, 0.8981], ["O", 0.2795, 0.3303, 0.4694], ["O", 0.8258, 0.2527, 0.3528], ["O", 0.5949, 0.2932, 0.3593], ["O", 0.7031, 0.6335, 0.3019], ["O", 0.4132, 0.9058, 0.8241], ["Ge", 0.1868, 0.0055, 0.5686], ["O", 0.7216, 0.7605, 0.4118], ["Ge", 0.9491, 0.3021, 0.5608], ["Ge", 0.8611, 0.2714, 0.6603], ["Ge", 0.4531, 0.663, 0.2489], ["O", 0.1198, 0.8738, 0.6796], ["Ge", 0.3172, 0.3057, 0.6116], ["O", 0.3404, 0.0147, 0.5839], ["O", 0.2494, 0.7223, 0.8913], ["Ge", 0.4673, 0.2922, 0.3973], ["Ge", 0.4493, 0.6224, 0.3587], ["O", 0.8305, 0.0415, 0.4014], ["O", 0.5604, 0.182, 0.7761], ["Ge", 0.5066, 0.8636, 0.7872], ["Ge", 0.0087, 0.0414, 0.2717], ["O", 0.4902, 0.1087, 0.6784], ["O", 0.6682, 0.9282, 0.8094], ["O", 0.8966, 0.9461, 0.4839], ["Ge", 0.432, 0.0642, 0.7384], ["O", 0.1393, 0.754, 0.2851], ["O", 0.2068, 0.9078, 0.3716], ["O", 0.0678, 0.5844, 0.4139], ["O", 0.9777, 0.7893, 0.7656], ["Ge", 0.8774, 0.5024, 0.6053], ["O", 0.8482, 0.4249, 0.7745], ["Ge", 0.6765, 0.3554, 0.7637], ["Ge", 0.6741, 0.5552, 0.8472], ["O", 0.3909, 0.4451, 0.7616], ["O", 0.1939, 0.1392, 0.6022], ["Ge", 0.9826, 0.7837, 0.6405], ["Ge", 0.194, 0.2592, 0.4152], ["O", 0.2702, 0.9529, 0.7588], ["Ge", 0.835, 0.1046, 0.3452], ["O", 0.5442, 0.0945, 0.4992], ["Ge", 0.6544, 0.5838, 0.4266], ["O", 0.7725, 0.3419, 0.6318], ["O", 0.764, 0.3083, 0.443], ["O", 0.2792, 0.7349, 0.5922], ["O", 0.0991, 0.4397, 0.7888], ["O", 0.5855, 0.6368, 0.8302], ["O", 0.4347, 0.6981, 0.7695], ["Ge", 0.5202, 0.6071, 0.7718], ["O", 0.6876, 0.6217, 0.4901], ["Ge", 0.033, 0.6677, 0.4591], ["O", 0.9492, 0.8005, 0.3358], ["O", 0.8816, 0.5295, 0.3098], ["Ge", 0.4057, 0.907, 0.5818], ["O", 0.6225, 0.437, 0.8015], ["O", 0.3696, 0.8703, 0.4321], ["O", 0.6615, 0.3588, 0.5315], ["Ge", 0.8265, 0.6298, 0.3385], ["Ge", 0.5349, 0.9072, 0.3139], ["Ge", 0.1183, 0.871, 0.3196], ["O", 0.1375, 0.0047, 0.2835], ["O", 0.4022, 0.5637, 0.3001], ["O", 0.9366, 0.2243, 0.6166], ["O", 0.3762, 0.2197, 0.7156], ["Ge", 0.0838, 0.2824, 0.7984], ["O", 0.3939, 0.1245, 0.4176], ["O", 0.1383, 0.2229, 0.7498], ["Ge", 0.9665, 0.8094, 0.8268], ["O", 0.8566, 0.9484, 0.7373], ["O", 0.1175, 0.5062, 0.3257], ["O", 0.1515, 0.7314, 0.5055], ["O", 0.8476, 0.6595, 0.8546], ["Ge", 0.0441, 0.5779, 0.2913], ["O", 0.7459, 0.1305, 0.6933], ["O", 0.3261, 0.5793, 0.2066], ["O", 0.6263, 0.8423, 0.6786], ["Ge", 0.6034, 0.9811, 0.6751], ["O", 0.0156, 0.8052, 0.4435], ["O", 0.6536, 0.3916, 0.7048], ["H", 0.1002, 0.243, 0.2338], ["H", 0.0022, 0.5369, 0.2115], ["H", 0.9311, 0.7511, 0.2057], ["H", 0.239, 0.5613, 0.2188], ["H", 0.1453, 0.2056, 0.8624], ["H", 0.515, 0.4246, 0.9008], ["H", 0.4503, 0.0704, 0.8915], ["H", 0.1601, 0.6751, 0.9049]]}, "structure_after_r2scan": {"lattice_angstrom": [[11.46, 0.0, 0.0], [-5.73, 9.924, 0.0], [0.0, 0.0, 28.083]], "sites_fractional": [["Mo", 0.1934, 0.7274, 0.0592], ["Se", 0.858, 0.3942, 0.0001], ["Se", 0.8594, 0.3933, 0.1188], ["Mo", 0.3591, 0.0603, 0.0594], ["Se", 0.0258, 0.7273, 0.0005], ["Se", 0.0278, 0.7279, 0.1186], ["Mo", 0.1929, 0.2274, 0.0592], ["Se", 0.8592, 0.8936, 0.0007], ["Se", 0.86, 0.8946, 0.1193], ["Mo", 0.3595, 0.5604, 0.0592], ["Se", 0.0257, 0.2264, 0.9999], ["Se", 0.0267, 0.2289, 0.1182], ["Mo", 0.5263, 0.8936, 0.0596], ["Se", 0.1926, 0.5601, 0.0], ["Se", 0.1916, 0.5596, 0.1176], ["Mo", 0.5261, 0.3939, 0.0594], ["Se", 0.1925, 0.0603, 0.0002], ["Se", 0.1933, 0.0615, 0.1188], ["Mo", 0.6929, 0.7278, 0.0602], ["Se", 0.36, 0.3939, 0.0], ["Se", 0.3595, 0.3942, 0.1186], ["Mo", 0.8598, 0.0607, 0.0596], ["Se", 0.527, 0.7273, 0.0003], ["Se", 0.5246, 0.7267, 0.1188], ["Mo", 0.6924, 0.2271, 0.0595], ["Se", 0.3605, 0.8941, 0.0005], ["Se", 0.3595, 0.8937, 0.1188], ["Mo", 0.8596, 0.5606, 0.0601], ["Se", 0.5259, 0.2271, 0.0001], ["Se", 0.5256, 0.2269, 0.1186], ["Mo", 0.0265, 0.8947, 0.0597], ["Se", 0.6949, 0.5627, 0.0017], ["Se", 0.6916, 0.5595, 0.119], ["Mo", 0.025, 0.3935, 0.0587], ["Se", 0.6929, 0.0604, 0.0005], ["Se", 0.6929, 0.0605, 0.1188], ["Ge", 0.7423, 0.7087, 0.253], ["Ge", 0.7426, 0.8068, 0.6968], ["O", 0.9292, 0.6073, 0.6527], ["O", 0.8384, 0.8044, 0.6497], ["O", 0.651, 0.6462, 0.7227], ["O", 0.7715, 0.5515, 0.3974], ["Ge", 0.6937, 0.2307, 0.3865], ["O", 0.3017, 0.5924, 0.397], ["O", 0.4635, 0.8064, 0.262], ["O", 0.1743, 0.2944, 0.8476], ["Ge", 0.2449, 0.387, 0.5201], ["O", 0.0414, 0.8409, 0.5845], ["O", 0.429, 0.8425, 0.5209], ["O", 0.5895, 0.6643, 0.2247], ["O", 0.1103, 0.646, 0.7421], ["O", 0.8152, 0.2076, 0.5223], ["O", 0.971, 0.3908, 0.6913], ["Ge", 0.0023, 0.4705, 0.747], ["Ge", 0.273, 0.8657, 0.8643], ["O", 0.0834, 0.2938, 0.5435], ["O", 0.1242, 0.8655, 0.8482], ["O", 0.2925, 0.3488, 0.6652], ["Ge", 0.047, 0.9513, 0.4635], ["Ge", 0.3061, 0.298, 0.7225], ["Ge", 0.1133, 0.8009, 0.736], ["O", 0.1716, 0.0151, 0.5083], ["O", 0.4945, 0.3181, 0.6198], ["Ge", 0.1321, 0.4868, 0.3861], ["O", 0.4296, 0.9686, 0.3277], ["Ge", 0.828, 0.9762, 0.7927], ["O", 0.9639, 0.4507, 0.581], ["O", 0.6324, 0.889, 0.4699], ["O", 0.8886, 0.5393, 0.4929], ["O", 0.9788, 0.1199, 0.3161], ["O", 0.1014, 0.0709, 0.4178], ["O", 0.0477, 0.1243, 0.2199], ["Ge", 0.7397, 0.5176, 0.5177], ["O", 0.7001, 0.0135, 0.3034], ["O", 0.4771, 0.9288, 0.73], ["Ge", 0.696, 0.2416, 0.4959], ["O", 0.9013, 0.916, 0.8341], ["O", 0.0923, 0.3224, 0.4042], ["O", 0.0346, 0.4938, 0.2352], ["O", 0.5509, 0.9606, 0.615], ["Ge", 0.5588, 0.2744, 0.6669], ["O", 0.8394, 0.6547, 0.2209], ["O", 0.2779, 0.5479, 0.5041], ["O", 0.6006, 0.4869, 0.903], ["O", 0.5382, 0.7984, 0.36], ["O", 0.3225, 0.2841, 0.3757], ["O", 0.5522, 0.3898, 0.445], ["O", 0.3551, 0.4039, 0.5663], ["O", 0.7797, 0.571, 0.5782], ["O", 0.5954, 0.0571, 0.4026], ["Ge", 0.7694, 0.8994, 0.439], ["Ge", 0.2725, 0.6844, 0.5267], ["O", 0.5057, 0.5373, 0.3926], ["O", 0.8367, 0.8843, 0.2563], ["Ge", 0.5292, 0.9564, 0.4586], ["O", 0.9136, 0.1508, 0.7993], ["Ge", 0.3682, 0.9705, 0.3855], ["O", 0.3564, 0.0215, 0.8928], ["O", 0.2653, 0.3049, 0.4727], ["O", 0.8295, 0.2493, 0.3523], ["O", 0.5893, 0.283, 0.3589], ["O", 0.6898, 0.6148, 0.3058], ["O", 0.3929, 0.8738, 0.8226], ["Ge", 0.187, 0.9908, 0.5679], ["O", 0.7302, 0.7521, 0.4106], ["Ge", 0.9406, 0.2916, 0.5629], ["Ge", 0.8412, 0.2545, 0.6624], ["Ge", 0.4428, 0.6458, 0.2517], ["O", 0.1082, 0.8591, 0.6795], ["Ge", 0.3295, 0.2923, 0.6119], ["O", 0.3401, 0.9996, 0.5827], ["O", 0.2304, 0.7151, 0.8929], ["Ge", 0.4646, 0.2788, 0.399], ["Ge", 0.4417, 0.6228, 0.3626], ["O", 0.8332, 0.0364, 0.4003], ["O", 0.5555, 0.166, 0.7753], ["Ge", 0.4932, 0.8484, 0.7838], ["Ge", 0.9939, 0.0223, 0.2707], ["O", 0.5027, 0.0997, 0.6767], ["O", 0.6592, 0.9278, 0.8038], ["O", 0.8956, 0.9377, 0.4828], ["Ge", 0.4211, 0.0656, 0.7359], ["O", 0.1296, 0.7351, 0.2868], ["O", 0.1968, 0.8953, 0.3712], ["O", 0.0464, 0.5603, 0.4137], ["O", 0.9684, 0.773, 0.7664], ["Ge", 0.8483, 0.4872, 0.6079], ["O", 0.8469, 0.4035, 0.7773], ["Ge", 0.674, 0.3402, 0.7687], ["Ge", 0.6759, 0.5526, 0.8486], ["O", 0.404, 0.4299, 0.7611], ["O", 0.2023, 0.1269, 0.6023], ["Ge", 0.9721, 0.7751, 0.6398], ["Ge", 0.1912, 0.2468, 0.4158], ["O", 0.2612, 0.9463, 0.7568], ["Ge", 0.8326, 0.0977, 0.3439], ["O", 0.5506, 0.0855, 0.4984], ["Ge", 0.6471, 0.5748, 0.428], ["O", 0.7342, 0.3195, 0.636], ["O", 0.7621, 0.3101, 0.4408], ["O", 0.2817, 0.7222, 0.5892], ["O", 0.1039, 0.4245, 0.7786], ["O", 0.6084, 0.6435, 0.821], ["O", 0.4339, 0.6839, 0.7656], ["Ge", 0.5253, 0.5986, 0.766], ["O", 0.6772, 0.6099, 0.4914], ["Ge", 0.0255, 0.6523, 0.459], ["O", 0.9401, 0.7837, 0.3379], ["O", 0.87, 0.5108, 0.3129], ["Ge", 0.4083, 0.8944, 0.5792], ["O", 0.6238, 0.4146, 0.8106], ["O", 0.3709, 0.8643, 0.431], ["O", 0.6645, 0.3452, 0.5329], ["Ge", 0.8168, 0.6137, 0.3405], ["Ge", 0.5312, 0.8993, 0.3142], ["Ge", 0.1065, 0.8537, 0.319], ["O", 0.1228, 0.9849, 0.2825], ["O", 0.3985, 0.5554, 0.3053], ["O", 0.8993, 0.1984, 0.6165], ["O", 0.3879, 0.2023, 0.7127], ["Ge", 0.0857, 0.2691, 0.7947], ["O", 0.3905, 0.111, 0.4185], ["O", 0.1503, 0.2071, 0.75], ["Ge", 0.9615, 0.8027, 0.8273], ["O", 0.8523, 0.9334, 0.7357], ["O", 0.1048, 0.4862, 0.3252], ["O", 0.1515, 0.7124, 0.503], ["O", 0.8498, 0.6526, 0.8565], ["Ge", 0.0299, 0.5588, 0.2915], ["O", 0.7375, 0.1176, 0.6976], ["O", 0.3149, 0.5558, 0.2108], ["O", 0.6153, 0.8394, 0.6809], ["Ge", 0.5871, 0.9763, 0.6763], ["O", 0.0117, 0.7918, 0.444], ["O", 0.654, 0.3898, 0.7113], ["H", 0.0851, 0.2178, 0.2286], ["H", 0.9849, 0.5133, 0.2118], ["H", 0.9109, 0.7293, 0.2038], ["H", 0.2279, 0.5423, 0.2211], ["H", 0.1235, 0.225, 0.8708], ["H", 0.5075, 0.4175, 0.8982], ["H", 0.4487, 0.0477, 0.8997], ["H", 0.1592, 0.6887, 0.9161]]}, "definitions": "The barrier for holes is the channel's valence edge less the insulator's, and that for electrons is the insulator's conduction edge less the channel's. By our own rule, the glass's valence edge passes over one filled level for every 20 anions, which in oxides usually puts it 0.2 to 0.7 eV under the highest, and with nitrogen can put it further. Its conduction edge passes over up to as many empty levels that are spread over fewer than ten atoms.", "run_times": ["r²SCAN and HSE06 on the channel in our DFT code, 2 runs (3 to 12 atoms): 10 to 58 s each on 16 vCPUs (AMD EPYC).", "melt, quench and vibrations of the glass with PET-MAD, 6 runs (114 atoms): 2,234 to 2,953 s each on 4 vCPUs (AMD EPYC).", "r²SCAN relaxation of the glass in our DFT code, 6 runs (114 atoms): 148 to 634 s each on 16 vCPUs (AMD EPYC, Intel Xeon).", "levels of the glass in our DFT code, once with HSE06 and twice with dielectric-dependent PBE0, 6 runs (114 atoms): 408 to 4,064 s each on 16 vCPUs (AMD EPYC, Intel Xeon).", "melt and quench of the film with PET-MAD, 16 runs (147 atoms): 1,257 to 2,269 s each on 4 vCPUs (AMD EPYC, Intel Xeon).", "relaxation of the sheet on the film with PET-MAD and D3, 16 runs (183 atoms): 307 to 753 s each on 4 vCPUs (AMD EPYC, Intel Xeon).", "r²SCAN+rVV10 relaxation of the stack in our DFT code, 16 runs (183 atoms): 97 to 170 s each on 16 vCPUs (AMD EPYC)."]}